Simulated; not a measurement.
{"formula": "ZrAuZn", "space_group": "P-62m", "property": "orbital make-up of the electronic states", "method": {"name": "r²SCAN, with Löwdin's projections of the states", "program": "our DFT code", "known_error": "In our tests on 61 crystals, our DFT code and VASP agreed within 0.05 eV on a centre and 1 point on a share nine times in ten, but another choice of orbitals often changes a share by 10 to 60% of itself, and typically moves a centre by 0.1 eV, or by 0.3 for an early metal's d and 0.7 for a metal's p."}, "notes": ["Our DFT code projects the states on free atoms' orbitals, made orthogonal by Löwdin's method, and our own script averages over energy, so counts and shares are approximate.", "A shell's centre is the mean energy of the middle 80% of its filled states, over all its element's atoms, and its marks are the means around their 10% and 90% points. Its count includes its share of the bonds, so a formally empty shell has one too.", "In our tests against measurement (in arXiv:1505.05245 and arXiv:2007.11150), r²SCAN put the d states of Zn and Cd 1.6 to 3.2 eV too high.", "Energies are from the Fermi level, and states are counted down to −12 eV, or −17 for Zr 4d and Zn 3d. A shell may have gaps between its marks, so its centre is a mean and needn't be a level. Weight in a distant band can pull a mark far out, and the centre too.", "Densities of states are of both spins, and are converged to about 5%, except beside narrow peaks and in dips. Those at the Fermi level are averaged over about 0.1 eV, so beside a steep edge they take in its tail.", "The rest of the states lies in shells that aren't named, such as most elements' outer s, or in no orbital, as between the atoms. Most metals' empty p shells aren't projected on, so their neighbours' counts and shares take in part of that weight.", "These states are calculated without spin–orbit coupling, which would split Au 5d."], "structure": {"cell": {"a": 7.263, "c": 3.58}, "sites": [["Zr", "3f", 0.3952, 0, 0], ["Au", "1a", 0, 0, 0], ["Au", "2d", "1/3", "2/3", 0.5], ["Zn", "3g", 0.7311, 0, 0.5]], "relaxed_in": "r²SCAN", "starting_structure": "a calculated one from the Open Quantum Materials Database"}, "values": {"filled_shells": {"Zr 4d": {"electrons_per_atom": 3.3, "centre_eV": -2.32, "lower_mark_eV": -6.3, "upper_mark_eV": -0.3}, "Au 5d": {"electrons_per_atom": 9.5, "centre_eV": -5.56, "lower_mark_eV": -6.9, "upper_mark_eV": -4.5}, "Zn 3d": {"electrons_per_atom": 10.0, "centre_eV": -7.4, "lower_mark_eV": -7.7, "upper_mark_eV": -6.4}}, "states_at_the_fermi_level_per_eV_per_atom": 0.36, "mean_states_per_eV_per_atom_in_ranges_from_the_fermi_level": {"−1.5 to 0 eV": 0.6, "−0.3 to 0 eV": 0.58, "0 to 0.3 eV": 0.44, "0 to 1.5 eV": 0.62}, "shares_at_the_fermi_level_percent": {"Zr 4d": 66, "Au 5d": 7, "Zn 3d": 1, "the rest": 27}, "states_at_the_fermi_level_per_eV_per_atom_of_its_element": {"Zr 4d": 0.71, "Au 5d": 0.07, "Zn 3d": 0.006}}, "ground_state": {"method": "r²SCAN", "program": "our DFT code", "energy_above_hull_meV_per_atom": 9, "magnetic_order": "none"}, "notes_on_the_results": {"notes": ["Within 1.5 eV of the Fermi level the density of states, per eV and atom and averaged over about 0.1 eV, is highest (1.01) at +1.10 eV. Within 1.5 eV of the Fermi level it is lowest (0.31) at −1.45 eV.", "The remaining notes are on the crystal's structure and ground state.", "The crystal lies 9 meV per atom above another structure of this formula, one from Alexandria in space group P6_3/mmc."]}, "run_times": {"this_property": ["Our DFT code, r²SCAN single point with density of states (9 atoms, 360 k-points, 2,178-point k-mesh for the density of states): 43 s on 16 vCPUs (Intel Xeon)."]}}